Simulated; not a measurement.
{"formula": "Y7C2NI12", "space_group": "P-1", "property": "band gap", "method": {"name": "HSE06, without phonons or spin–orbit coupling, but for the values that name the coupling", "program": "dft", "known_error": "In our tests on 150 semiconductors to which it gave 1 to 4 eV, HSE06 missed the measured gap by 0.3 eV on average, and was up to about 1 eV too narrow in ionic ones."}, "notes": ["The change that spin–orbit coupling makes to the gap is from HSE06 made self-consistent with it.", "Coordinates of k are in the reciprocal axes of the conventional cell."], "structure": {"cell": {"a": 9.733, "b": 10.329, "c": 16.775, "alpha": 101.3, "beta": 92.84, "gamma": 112.81}, "sites": [["Y", "2i", 0.0188, 0.43, 0.1793], ["Y", "2i", 0.0492, 0.25, 0.6906], ["Y", "2i", 0.1432, 0.4516, 0.9802], ["Y", "2i", 0.1617, 0.5415, 0.3874], ["Y", "2i", 0.2198, 0.761, 0.1495], ["Y", "2i", 0.3702, 0.8876, 0.357], ["Y", "2i", 0.439, 0.568, 0.2358], ["C", "2i", 0.1365, 0.6808, 0.2843], ["C", "2i", 0.2566, 0.6384, 0.2662], ["N", "2i", 0.0593, 0.5487, 0.0842], ["I", "2i", 0.0449, 0.139, 0.8509], ["I", "2i", 0.0655, 0.7549, 0.6963], ["I", "2i", 0.112, 0.3993, 0.5489], ["I", "2i", 0.1602, 0.0322, 0.4136], ["I", "2i", 0.2064, 0.8255, 0.9692], ["I", "2i", 0.2296, 0.2862, 0.109], ["I", "2i", 0.2913, 0.5344, 0.8123], ["I", "2i", 0.3222, 0.1498, 0.662], ["I", "2i", 0.3756, 0.8016, 0.5208], ["I", "2i", 0.4093, 0.4267, 0.376], ["I", "2i", 0.4553, 0.0636, 0.2307], ["I", "2i", 0.4767, 0.6825, 0.0745]], "relaxed_in": "r²SCAN+rVV10", "starting_structure": "a measured one from the Crystallography Open Database"}, "values": {"band_gap_eV": 1.68, "gap_type": "indirect, but nearly direct", "valence_top_at": "zone-boundary point k = (0.5, 0, 0)", "conduction_bottom_at": "zone-boundary point k = (0.5, 0, −0.5)", "least_direct_gap_eV": 1.7, "least_direct_gap_at": "zone-boundary point k = (0.5, 0, −0.5)", "band_gap_with_spin_orbit_eV": 1.67, "least_direct_gap_with_spin_orbit_eV": 1.69}, "ground_state": {"method": "r²SCAN+rVV10", "program": "dft", "energy_above_hull_meV_per_atom": 0, "band_gap_eV": 1.22, "band_gap_with_spin_orbit_eV": 1.22, "magnetic_order": "none"}, "notes_on_the_results": {"notes": ["At their nearest, the two edges' k-points lie 0.19 Å⁻¹ apart."]}, "run_times": {"this_property": ["HSE06 single point with band energies, 2 runs (44 atoms, 4 k-points): 99 s (bands at 2 k-points) and 2.4 min (bands at 6 k-points) on 32 vCPUs (Intel Xeon).", "HSE06+SOC single point with band energies (44 atoms, 4 k-points, bands at 2 k-points): 14 min on 32 vCPUs (Intel Xeon).", "Together these used 9.6 vCPU-hours."]}}